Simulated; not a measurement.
{"formula": "Ba6AsN", "space_group": "C2/m", "property": "Bader charges", "method": {"name": "r²SCAN+rVV10, with Bader's analysis of the density", "program": "our DFT code", "known_error": "In our tests on over 100 crystals, our DFT code's and VASP's mean charges of an element differed by 0.01 e in the median, and by about 0.3 e at most, in perchlorates, where our DFT code's match a calculation with all the electrons."}, "notes": ["Sites are numbered by element in the order of the structure's list, and are given only where an element's atoms differ by 0.05 e or more.", "A Bader charge is not an oxidation state: in a salt it's usually smaller, and in an alloy it also counts how the atoms share the space.", "Our own script averages the atoms' charges, and gives any maximum of the density on a bond between two like atoms of a non-metal or metalloid to those atoms.", "The remaining notes are on the crystal's structure and ground state.", "r²SCAN+rVV10 can give a metal moments that are too large, or that the real one lacks, and can choose the wrong order."], "caution": "Some of these results are doubtful; see the notes after them.", "structure": {"cell": {"a": 7.836, "b": 13.574, "c": 7.227, "beta": 108.19}, "sites": [["Ba", "4i", 0.2438, 0, 0.6975], ["Ba", "8j", 0.1886, 0.355, 0.7492], ["As", "2a", 0, 0, 0], ["N", "2d", 0, 0.5, 0.5]], "relaxed_in": "r²SCAN+rVV10", "starting_structure": "a calculated one from the Alexandria database"}, "values": {"mean_charges_e": null}, "ground_state": {"method": "r²SCAN+rVV10", "program": "our DFT code", "energy_above_hull_meV_per_atom": 76, "magnetic_order": "ferromagnetic", "kind_of_order_is_decided_in_this_method": false}, "notes_on_the_results": {"notes": ["A run for this analysis departs from the ground state's: a moment differs by 1.96 μB. So one of the two isn't converged, or they are in different states. For that reason its figures, which follow, don't count as the crystal's values.", "Bader charges, in e, as each element's mean: Ba +0.63, As −1.92 and N −1.87.", "Where an element's atoms differ, their charges by site are: Ba1 +0.24 and Ba2 +0.83.", "The atoms' regions have mean volumes, in Å³, of: Ba 49.2, As 49.4 and N 20.8.", "The remaining notes are on the crystal's structure and ground state.", "The magnetic order is undecided, since a rougher run with opposed spins, which are slight within the atomic spheres, ended near or below parallel spins and wasn't followed up."]}, "run_times": {"this_property": ["Our DFT code, r²SCAN+rVV10 single point with Bader charges (8 atoms, 270 k-points, spin-polarised): 8.0 min on 16 vCPUs (Intel Xeon)."]}}